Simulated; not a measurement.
{"formula": "ScRu3Sn2", "space_group": "P-3m1", "property": "Mössbauer parameters", "of": {"nucleus": "99Ru"}, "method": {"name": "r²SCAN", "program": "dft", "known_error": "In our tests its isomer shifts missed 11 measured ones by 0.06 mm/s on average, of a range of 1.9."}, "notes": ["The parameters are for atoms at rest. Velocities are for the γ ray of 89.4 keV. The coupling is eQVzz, for the excited level's tabulated quadrupole moment Q of +231 mb (Stone, IAEA, INDC(NDS)-0833, 2021). A site's number counts its element's sites in the structure's order.", "The isomer shift is against Ru metal, from the density at the nucleus by a straight line that is fitted to the measured shifts of 11 sites. Four of those are complex ions, which we calculated in salts of our own choice. We haven't compared this nucleus's calculated couplings with measured ones.", "Spin–orbit coupling is left out, which can move the gradients at and beside Sn. In our tests it moved some heavy elements' by next to nothing, and Bi's in Bi₂Se₃ by over half."], "structure": {"cell": {"a": 4.516, "c": 11.037}, "sites": [["Sc", "2d", "1/3", "2/3", 0.1666], ["Ru", "2c", 0, 0, 0.256], ["Ru", "2d", "1/3", "2/3", 0.4233], ["Ru", "2d", "1/3", "2/3", 0.9183], ["Sn", "1a", 0, 0, 0], ["Sn", "1b", 0, 0, 0.5], ["Sn", "2d", "1/3", "2/3", 0.6755]], "relaxed_in": "r²SCAN", "starting_structure": "a guess, made by putting other elements into another crystal's structure, and relaxing or resizing it with learned potentials"}, "values": {"sites": {"Ru1": {"isomer_shift_mm_per_s": -0.63, "quadrupole_coupling_mm_per_s": 0.11, "Vzz_1e21_V_per_m2": 1.44, "asymmetry": 0, "Vzz_axis": "along c (towards a neighbouring Sn)"}, "Ru2": {"isomer_shift_mm_per_s": -0.72, "quadrupole_coupling_mm_per_s": 0.07, "Vzz_1e21_V_per_m2": 0.87, "asymmetry": 0, "Vzz_axis": "along c (along its bonds to Sc and Sn)"}, "Ru3": {"isomer_shift_mm_per_s": -0.6, "quadrupole_coupling_mm_per_s": 0.01, "Vzz_1e21_V_per_m2": 0.15, "asymmetry": 0, "Vzz_axis": "along c (along its bonds to Sc and Sn)"}}, "mean_isomer_shift_mm_per_s": -0.65}, "ground_state": {"method": "r²SCAN", "program": "dft", "energy_above_hull_meV_per_atom": 0, "magnetic_order": "none"}, "notes_on_the_results": {"notes": ["By Löwdin's projections, Ru1's d orbitals hold 7.65 electrons, and dxy + dx²−y² − (dxz + dyz)/2 − dz² is +0.07, with z along the axis of Vzz; Ru2's d orbitals hold 7.66 electrons, and dxy + dx²−y² − (dxz + dyz)/2 − dz² is −0.02, with z along the axis of Vzz; Ru3's d orbitals hold 7.62 electrons, and dxy + dx²−y² − (dxz + dyz)/2 − dz² is +0.01, with z along the axis of Vzz. These counts move charge from anions to cations, so they compare only between sites with like neighbours, and to about 0.03 electron. A positive imbalance makes Vzz more positive, but uneven p orbitals, which aren't counted, often outweigh it."]}, "run_times": {"this_property": ["r²SCAN single point with electric field gradients (12 atoms, 1,125 k-points): 13 s on 16 vCPUs (AMD EPYC).", "r²SCAN single point with electric field gradients (12 atoms, 605 k-points): 25 s on 4 vCPUs (AMD EPYC).", "r²SCAN single point (12 atoms, 605 k-points): 32 s on 4 vCPUs (AMD EPYC).", "Together these used 7.3 vCPU-minutes."]}}